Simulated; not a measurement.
{"formula": "Rb5Li6B11O22", "space_group": "C2", "property": "refractive index and optical absorption", "method": {"name": "r²SCAN by independent particles, moved to HSE06's gap, without excitons, local fields, phonons or spin–orbit coupling", "program": "dft", "known_error": "In our tests on 54 crystals with direct gaps over 1.2 eV, it missed the refractive index measured below the gap by 3% on average, while Abbe numbers were about a quarter too high, and absorption near the edge was often only half the measured."}, "notes": ["The onsets share the error of HSE06's gap. In our tests on 19 crystals other than halides to which it gave over 6 eV, HSE06 missed the measured gap, mostly an edge of absorption, by 0.65 eV on average, and was usually too narrow.", "The remaining notes are on the crystal's structure and ground state.", "The gap in r²SCAN is typically 20 to 30% too narrow, by our tests."], "structure": {"cell": {"a": 11.636, "b": 7.111, "c": 13.756, "beta": 106.98}, "sites": [["Rb", "2a", 0, 0, 0], ["Rb", "4c", 0.1795, 0.145, 0.7873], ["Rb", "4c", 0.2019, 0.3383, 0.4112], ["Li", "4c", 0.0805, 0.5249, 0.5946], ["Li", "4c", 0.2084, 0.3115, 0.046], ["Li", "4c", 0.2254, 0.6758, 0.7678], ["B", "2b", 0, 0.1488, 0.5], ["B", "4c", 0.0053, 0.8547, 0.4093], ["B", "4c", 0.0127, 0.7161, 0.7654], ["B", "4c", 0.0485, 0.4173, 0.164], ["B", "4c", 0.1457, 0.5602, 0.9257], ["B", "4c", 0.1572, 0.9091, 0.3162], ["O", "2b", 0, 0.3376, 0.5], ["O", "2b", 0, 0.7477, 0.5], ["O", "4c", 0.0462, 0.0453, 0.5892], ["O", "4c", 0.0517, 0.5333, 0.2454], ["O", "4c", 0.0629, 0.4119, 0.9144], ["O", "4c", 0.0633, 0.75, 0.6813], ["O", "4c", 0.07, 0.8637, 0.2253], ["O", "4c", 0.1181, 0.7105, 0.8587], ["O", "4c", 0.1305, 0.8771, 0.4067], ["O", "4c", 0.1408, 0.3125, 0.1587], ["O", "4c", 0.2362, 0.4805, 0.6831], ["O", "4c", 0.2504, 0.0558, 0.0012]], "relaxed_in": "r²SCAN", "starting_structure": "a measured one from the Crystallography Open Database"}, "values": {"refractive_index_at_long_wavelengths": 1.54, "electronic_permittivity": 2.38, "refractive_index_at_589_nm": 1.55, "refractive_index_at_589_nm_by_polarisation": {"along b": 1.54, "at 31° from c": 1.55, "at 48° from a": 1.57}, "birefringence_at_long_wavelengths": 0.024, "birefringence_at_589_nm": 0.025, "abbe_number": 76, "onset_of_direct_absorption_at_1_per_μm_eV": 7.04, "onset_above_band_gap_eV": 0.95, "onset_of_direct_absorption_at_10_per_μm_eV": 8.22, "direct_absorption_at_589_nm_per_μm": 0, "efficiency_of_an_ideal_solar_cell_0.5_μm_thick_by_direct_absorption_percent": 0.0}, "ground_state": {"method": "r²SCAN", "program": "dft", "energy_above_hull_meV_per_atom": 2, "magnetic_order": "none"}, "notes_on_the_results": {"notes": ["Every transition is moved up by 1.12 eV, which makes the least direct gap 6.25 eV, as in HSE06. The band gap in HSE06 is 6.09 eV, and without phonons nothing is absorbed between the two.", "The transition across r²SCAN's least direct gap, at Γ, is weak: its Kane energy 2|p|²/m is 0.01 eV, as a mean over polarisations. The first transition at that point whose mean Kane energy is 1 eV or more lies 2.80 eV higher.", "Direct absorption that is under 1 per μm, but can still matter in a thick piece, begins at the least direct gap of 6.25 eV.", "Some polarisation reaches 1 per μm at 6.89 eV, and at 7.23 eV all of them do, a spread of 0.34 eV. The first polarisation lies at 5° from c and the last along b, 90° apart.", "Up to 13 eV, the mean ε₂, smoothed, has a peak of 1.9 at 10.7 eV."]}, "run_times": {"this_property": ["HSE06 single point with band energies (44 atoms, 15 k-points, bands at 6 k-points): 2.0 min on 16 vCPUs (AMD EPYC).", "r²SCAN single point with independent-particle optics, 2 runs (44 atoms, 32 k-points): 23 s (1 k-point for the optics, 78 empty bands) and 10 min (122 empty bands) on 16 vCPUs (AMD EPYC).", "Together these used 3.4 vCPU-hours."]}}